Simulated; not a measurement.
{"formula": "Y4ScAu5", "space_group": "P4/mmm", "property": "relaxed structure and formation energy", "method": {"name": "r²SCAN", "program": "our DFT code", "known_error": "On alloys and other crystals with few anions or none in our tests, it missed measured formation enthalpies by 0.05 eV per atom and volumes by 1.5% on average. Its competing phases and elements may have used any of our builds. Put on one zero, their energies agreed within 0.13 meV per atom in nine of ten, but about one magnetic run in fifty ended in another state."}, "notes": ["A learned potential took the relaxation's first steps, and DFT finished it. No distortion of lower symmetry was looked for, except any that an order of spins or orbitals brings, so the crystal may be unstable against one.", "The values with spin–orbit coupling rest on a further run, with no atom moved. All the others leave it out. In our tests on six compounds, our DFT code and VASP differed by 0.01 eV per atom on average in the coupling's effect on the formation energy.", "The hull is built from a list of measured and predicted phases of these elements, in the same method. Most of those were relaxed by a learned potential and then loosely by DFT, which in a few left the potential's cell as it was.", "In our tests the cohesive energies of 22 transition metals missed by 0.4 eV per atom on average, and a compound carries its elements' errors in proportion.", "The states at the Fermi level are averaged over about 0.1 eV.", "A label such as Y1 counts that element's sites, in the structure's order.", "The formation energy is relative to hcp Y (ferromagnetic in r²SCAN, unlike the real metal; the moments lower that metal by about 40 meV per Y atom), hcp Sc (ferromagnetic in r²SCAN, unlike the real metal; the moments lower that metal by about 40 meV per Sc atom) and fcc Au.", "Our list of phases has no other structure of this formula, so none was compared."], "structure": {"cell": {"a": 3.546, "c": 17.735}, "sites": [["Y", "2g", 0, 0, 0.1931], ["Y", "2g", 0, 0, 0.3977], ["Sc", "1a", 0, 0, 0], ["Au", "1d", 0.5, 0.5, 0.5], ["Au", "2h", 0.5, 0.5, 0.0874], ["Au", "2h", 0.5, 0.5, 0.2957]], "relaxed_in": "r²SCAN", "before_relaxation": {"source": "a calculated one from the Alexandria database", "space_group": "P4/mmm", "cell": {"a": 3.542, "c": 18.089}, "sites": [["Y", "2g", 0, 0, 0.1938], ["Y", "2g", 0, 0, 0.3979], ["Sc", "1a", 0, 0, 0], ["Au", "1d", 0.5, 0.5, 0.5], ["Au", "2h", 0.5, 0.5, 0.0879], ["Au", "2h", 0.5, 0.5, 0.2959]]}}, "values": {"formation_energy_eV_per_atom": -0.897, "energy_above_hull_meV_per_atom": 41, "cohesive_energy_eV_per_atom": 4.66, "band_gap_eV": 0.0, "states_at_fermi_level_per_eV_per_atom": 0.53, "unenhanced_sommerfeld_coefficient_mJ_per_K2_per_mol_of_atoms": 1.25, "density_g_per_cm3": 10.32, "volume_Å3_per_atom": 22.29, "magnetic_order": "none", "formation_energy_with_spin_orbit_eV_per_atom": -0.927, "band_gap_with_spin_orbit_eV": 0.0, "states_at_fermi_level_with_spin_orbit_per_eV_per_atom": 0.5, "dimensions_of_bonding": 3, "is_polar": false, "nearest_neighbours_Å": {"Sc–Au": 2.95, "Y–Au": 3.09}, "neighbours": {"Y1": "8 Au (4 at 3.10 and 4 at 3.13 Å), 1 Sc at 3.42 Å and 5 Y (4 at 3.55 and 1 at 3.63 Å)", "Y2": "8 Au at 3.09 Å and 6 Y (4 at 3.55 and 2 at 3.63 Å)", "Sc": "8 Au at 2.95 Å, 2 Y at 3.42 Å and 4 Sc at 3.55 Å", "Au1": "8 Y at 3.09 Å and 6 Au (4 at 3.55 and 2 at 3.62 Å)", "Au2": "4 Sc at 2.95 Å, 5 Au (1 at 3.10 and 4 at 3.55 Å) and 4 Y at 3.13 Å", "Au3": "8 Y (4 at 3.09 and 4 at 3.10 Å) and 6 Au (4 at 3.55, 1 at 3.62 and 1 at 3.69 Å)"}, "lowest_mixture_of_other_formulas": [{"formula": "YAu", "space_group": "Cmcm", "share_of_atoms": 0.8, "formation_energy_eV_per_atom": -0.957, "structure_is_from": "the Materials Project"}, {"formula": "ScAu", "space_group": "Cmcm", "share_of_atoms": 0.2, "formation_energy_eV_per_atom": -0.86, "structure_is_by_analogy": true}], "energy_above_that_mixture_meV_per_atom": 41}, "notes_on_the_results": {"notes": ["The ScAu in the mixture lies 5 meV per atom below a measured form, which is in space group Pm-3m (COD 1510291).", "No lower state came from starting with parallel spins."]}, "run_times": {"relaxation_and_ground_state": ["The learned potential PET-MAD, first guess at the structure, which DFT may not use (10 atoms): 16 s on 4 vCPUs (AMD EPYC).", "Our DFT code, r²SCAN single point, 5 runs (10 atoms): from 11 s (144 k-points, light settings) to 20 s (144 k-points, spin-polarised, light settings) on 4 vCPUs, summing to 81 s.", "Our DFT code, r²SCAN relaxation, 2 runs (10 atoms): 10 s (256 k-points, 5 steps) and 11 s (392 k-points, 4 steps) on 16 vCPUs (AMD EPYC).", "Our DFT code, r²SCAN single point with band energies (10 atoms, 256 k-points, bands at 130 k-points): 12 s on 16 vCPUs (AMD EPYC).", "Our DFT code, r²SCAN single point with density of states (10 atoms, 98 k-points, 784-point k-mesh for the density of states): 26 s on 4 vCPUs (AMD EPYC).", "Our DFT code, r²SCAN+SOC single point with density of states (10 atoms, 98 k-points, 784-point k-mesh for the density of states): 26 s on 16 vCPUs (AMD EPYC).", "Together these used 24 vCPU-minutes."]}}